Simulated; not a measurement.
{"formula": "Sr5Pt2Sn", "space_group": "I4/mcm", "property": "electric field gradients and quadrupole couplings", "method": {"name": "r²SCAN", "program": "dft", "known_error": "These runs use's own PAW data, which differ from the ground state's."}, "notes": ["The gradients are for atoms at rest. Vzz is the tensor's principal value of largest size. A coupling is the size of eQVzz/h, for the isotope's tabulated quadrupole moment Q (Stone, IAEA, INDC(NDS)-0833, 2021). A site's number counts its element's sites in the structure's order.", "Spin–orbit coupling is left out, which can move the gradients at and beside Pt and Sn. In our tests it moved some heavy elements' by next to nothing, and Bi's in Bi₂Se₃ by over half.", "We haven't compared a gradient at Pt with measurement, so the known error doesn't cover it."], "caution": "Some of these results are doubtful; see the notes after them.", "structure": {"cell": {"a": 8.253, "c": 15.346}, "sites": [["Sr", "4c", 0, 0, 0], ["Sr", "16l", 0.1725, 0.6725, 0.1343], ["Pt", "8h", 0.3807, 0.8807, 0], ["Sn", "4a", 0, 0, 0.25]], "relaxed_in": "r²SCAN", "starting_structure": "a calculated one from the Alexandria database"}, "values": {"sites": {"Sr1": {"Vzz_1e21_V_per_m2": 4.14, "asymmetry": 0.0, "isotope": "87Sr", "quadrupole_coupling_size_MHz": 30.6, "highest_NQR_line_MHz": 5.09}, "Sr2": {"Vzz_1e21_V_per_m2": 1.89, "asymmetry": 0.98, "isotope": "87Sr", "quadrupole_coupling_size_MHz": 13.9, "highest_NQR_line_MHz": 2.13}, "Pt": {"Vzz_1e21_V_per_m2": -18.5, "asymmetry": 0.0, "Vzz_axis": "at right angles to c (towards a neighbouring Pt)"}, "Sn": {"Vzz_1e21_V_per_m2": null}}}, "ground_state": {"method": "r²SCAN", "program": "dft", "energy_above_hull_meV_per_atom": 0, "magnetic_order": "none"}, "notes_on_the_results": {"notes": ["In 10²¹ V/m², Vzz comes out as −0.12 (asymmetry 0.00) at Sn. That isn't given as a value, since it changes much with the k-points.", "Among the atoms of Pt, Vzz lies along 2 different directions.", "By Löwdin's projections in the DFT code, Pt's d orbitals hold 9.20 electrons, and dxy + dx²−y² − (dxz + dyz)/2 − dz² is +0.04, with z along the axis of Vzz. These counts move charge from anions to cations, so they compare only between sites with like neighbours, and to about 0.03 electron. A positive imbalance makes Vzz more positive, but uneven p orbitals, which aren't counted, often outweigh it.", "The gradient at Pt is what is left of large parts that cancel.", "At Sr1 and Sr2, a coarser mesh of k-points may change the gradient by up to a quarter, or by 0.04 × 10²¹ V/m² where it is small.", "Where the asymmetry is near 1, Vzz's sign and axis say little."]}, "run_times": {"this_property": ["r²SCAN single point with electric field gradients (16 atoms, 432 k-points): 2.6 min on 4 vCPUs (Intel Xeon).", "r²SCAN single point with electric field gradients on a coarser k-mesh as a check (16 atoms, 200 k-points): 83 s on 4 vCPUs (Intel Xeon).", "r²SCAN single point (16 atoms, 200 k-points): 18 s on 16 vCPUs (AMD EPYC).", "Together these used 21 vCPU-minutes."]}}